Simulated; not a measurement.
{"material": "amorphous SiO₂/largely crystalline HfO₂ with an oxide layer of 50% Ra and 50% Zr", "family": "dipole layers between amorphous silica and largely crystalline hafnia", "design": {"dopant": "Zr", "codopant": "Ra", "share": 50}, "added_cations_1e14_per_cm2": {"Ra": 3.63, "Zr": 3.63}, "method": "Learned potentials made this structure. NEP89 quenched the two films, and PET-MAD relaxed them, and then, with every mass set to 25 u, melted the middle of the stack at 5000 K, held it at 3200 K for 4.5 ps, cooled it to 1400 K in 9 ps and then to 100 K, and relaxed it. r²SCAN at 500 eV (PAW, Γ point, dipole correction) then relaxed it for up to 12 steps, towards 0.12 eV/Å. Atoms tagged 0 stayed where the potentials put them, and those tagged 2 moved as one body. The undoped stacks' and crystalline oxides' values were calculated beforehand in the DFT code, with the same PAW files. A threshold shift is the vacuum step of a blank, which is the same stack with a layer of HfO₂, less this stack's.", "check_against_measurements": "This method missed its check: for six elements, differences between mean shifts were 0.32 V off, where 0.25 was allowed and predicting no change gives 0.44. That supports a large change's direction, and not its size. The other quantities are unchecked. No measured shift was compared for Ra. No measured shift was compared for Zr.", "limits": "There is no silicon channel, gate metal or fixed charge, and the layer was put at the interface by hand. The potentials have no explicit long-range electrostatics. PET-MAD's energies favour large dipoles more than r²SCAN's do, so it probably exaggerates differences between layers. The slab's free faces can set its gap. The melt's height is fixed by an assumed volume for each oxide, which the added thickness mostly repeats.", "note": "This is one small glass. Its step scatters from glass to glass by 0.6 to 1.2 V, depending on the layer, so only the mean of many is a prediction. A state's shares are as the DFT code divides it among the atoms, and another division would give other shares.", "zero_of_the_shifts": "The blank only adds HfO₂ to HfO₂, which should shift nothing, yet its vacuum step lies 0.26 ± 0.05 V from that of the stack with no layer, for an unknown cause. So the zero of these shifts is unsure by about that much, and those from the blank were mostly more negative than the measured ones.", "threshold_shift_of_all_cells_V": {"mean": -0.737, "standard_error": 0.071, "cells": 128, "mean_from_the_stack_with_no_layer": -0.472}, "r2SCAN": {"vacuum_step_hafnia_less_silica_eV": -0.854, "slab_gap_eV": 3.462, "highest_filled_state_shares": {"O": 0.94, "Si": 0.0, "Hf": 0.03, "Ra": 0.03, "Zr": 0.0}, "lowest_empty_state_shares": {"O": 0.31, "Si": 0.02, "Hf": 0.0, "Ra": 0.0, "Zr": 0.66}, "threshold_shift_V": -0.971, "largest_force_left_eV_per_angstrom": 0.084, "dopants": {"Ra": {"effective_coordination_number": 6.23, "oxygen_bond_angstrom": 2.788, "share_of_its_oxygens_on_Si": 0.04, "share_of_its_oxygens_on_Hf": 0.87}, "Zr": {"effective_coordination_number": 4.17, "oxygen_bond_angstrom": 2.012, "share_of_its_oxygens_on_Si": 0.5, "share_of_its_oxygens_on_Hf": 0.29}}, "Si_O_Si_bridges": 43, "oxygens_on_one_Si": 10, "O_O_bonds": 0}, "structure_from_the_learned_potentials": {"cell_angstrom": [10.5, 10.5, 30.0], "elements": "O Si O O O O O O Si Si O O O Si O O O Si O O Si O O O Si Si O Si Si Si Si O O O O O O Si Si O Si O Si O O O O O Si Si O O O Si O O O Si O O Si O Si O O Si Si O O O O O Hf O O O Hf O O O O O O O O O Hf O Hf O O O O O O O Hf O O O O O Hf O Hf O O O Hf O Hf Hf Hf O O O Hf O Hf Hf O O O Hf Hf O Hf O Hf O O Hf O O O Hf O Hf Hf Hf O Hf O O Ra O Ra O Ra Zr O Zr O O Zr O O O O Ra O Zr O O", "tags": "11000011000111110101000110110001100010001001010111000100100101010110100021211122221122221212212211122111121222221212111121122122212211111212211111111111111111111111", "positions_angstrom": [[6.826, 4.14, 11.757], [0.78, 1.115, 9.517], [7.84, 9.416, 5.902], [8.157, 5.403, 7.692], [1.144, 0.239, 6.149], [3.814, 4.537, 5.89], [0.619, 9.519, 12.677], [6.943, 0.924, 9.863], [5.002, 1.686, 6.425], [2.759, 5.348, 6.852], [5.724, 2.92, 5.679], [3.6, 2.934, 14.259], [4.532, 0.221, 10.196], [3.943, 1.416, 13.752], [7.547, 6.61, 11.621], [6.628, 8.924, 10.622], [7.448, 3.324, 9.2], [8.172, 5.087, 11.591], [1.737, 1.59, 8.271], [3.073, 8.845, 11.878], [8.158, 5.497, 6.064], [0.932, 2.723, 5.951], [3.029, 6.828, 6.271], [8.982, 4.977, 10.166], [1.344, 5.689, 12.599], [9.995, 9.21, 8.955], [9.978, 8.532, 10.406], [1.171, 2.98, 11.637], [6.322, 9.556, 6.468], [4.019, 7.942, 6.887], [8.679, 4.283, 8.742], [5.015, 5.659, 10.33], [9.134, 4.675, 12.776], [1.177, 5.092, 6.751], [6.14, 9.698, 8.086], [0.122, 8.522, 5.906], [2.953, 5.98, 12.443], [4.744, 5.787, 8.749], [5.435, 4.437, 6.133], [9.903, 0.354, 9.004], [7.253, 8.161, 11.952], [5.652, 0.36, 5.808], [0.051, 3.935, 6.529], [4.882, 1.758, 12.408], [9.838, 3.474, 7.924], [5.057, 2.821, 10.198], [8.956, 8.503, 7.942], [1.667, 0.198, 10.581], [2.019, 10.049, 12.051], [6.3, 2.272, 9.243], [4.578, 7.365, 8.323], [5.369, 8.294, 6.055], [9.338, 4.465, 5.575], [10.164, 8.39, 12.009], [8.583, 6.984, 5.664], [2.973, 9.179, 6.796], [0.308, 2.368, 10.408], [1.333, 9.26, 6.753], [5.412, 1.902, 7.97], [2.802, 2.553, 11.221], [9.041, 8.372, 6.32], [6.1, 8.374, 13.084], [1.845, 1.586, 6.652], [8.665, 8.69, 12.569], [5.596, 4.886, 7.696], [4.162, 1.643, 10.939], [6.034, 10.091, 9.668], [3.397, 1.702, 6.242], [2.669, 0.58, 13.136], [3.217, 5.222, 8.435], [0.969, 8.95, 8.31], [6.674, 5.241, 5.435], [6.537, 7.766, 24.139], [0.406, 3.8, 16.165], [10.493, 6.027, 24.512], [1.137, 9.047, 20.069], [7.867, 9.719, 18.432], [4.645, 3.205, 18.849], [2.435, 9.523, 24.56], [5.24, 9.514, 24.509], [2.753, 4.268, 22.736], [0.034, 4.279, 22.549], [4.66, 9.189, 17.037], [2.874, 2.659, 16.843], [2.435, 6.017, 24.554], [8.009, 0.769, 22.748], [6.535, 0.766, 24.136], [7.681, 9.519, 24.565], [0.771, 4.193, 20.405], [0.04, 0.77, 22.552], [6.52, 8.331, 19.535], [10.485, 2.53, 24.503], [2.759, 0.768, 22.744], [6.743, 7.354, 15.744], [5.29, 7.76, 22.551], [8.012, 7.773, 22.754], [2.614, 7.635, 20.485], [3.534, 7.52, 18.744], [6.257, 0.331, 19.039], [5.283, 4.265, 22.543], [2.429, 2.522, 24.554], [7.913, 3.073, 17.949], [2.708, 2.284, 18.791], [9.179, 9.654, 20.904], [9.795, 3.624, 14.407], [0.042, 7.784, 22.56], [3.943, 8.042, 14.691], [8.006, 4.274, 22.742], [3.873, 6.017, 23.026], [7.676, 2.519, 24.554], [9.124, 6.023, 23.039], [1.286, 4.271, 24.132], [2.332, 4.06, 15.621], [5.288, 0.762, 22.548], [3.874, 9.201, 20.903], [5.238, 6.01, 24.504], [4.707, 9.548, 19.058], [9.461, 2.435, 20.926], [9.978, 7.879, 20.332], [6.341, 6.855, 20.762], [5.234, 2.518, 24.501], [9.157, 2.101, 15.529], [0.823, 1.445, 18.39], [1.291, 7.773, 24.142], [1.286, 0.772, 24.137], [4.115, 6.232, 20.959], [3.875, 9.518, 23.031], [7.681, 6.016, 24.563], [9.119, 2.523, 23.029], [6.061, 5.546, 19.347], [10.491, 9.531, 24.523], [3.87, 2.519, 23.025], [2.464, 4.405, 19.305], [9.06, 0.743, 18.731], [3.466, 0.497, 18.798], [9.725, 2.437, 17.453], [8.08, 4.672, 15.217], [6.531, 4.267, 24.131], [0.033, 0.852, 20.283], [9.128, 9.523, 23.043], [2.76, 7.771, 22.747], [4.21, 5.142, 18.443], [0.926, 6.344, 20.434], [8.433, 6.363, 20.803], [2.152, 8.172, 16.604], [5.27, 5.626, 13.389], [6.815, 2.645, 20.295], [2.933, 5.565, 16.725], [5.924, 2.11, 16.596], [4.175, 7.549, 12.885], [10.211, 4.048, 18.808], [6.36, 5.579, 15.131], [7.27, 9.944, 16.565], [1.116, 5.1, 14.102], [5.78, 9.121, 15.454], [0.38, 6.983, 12.357], [1.616, 2.303, 20.634], [4.837, 0.452, 14.691], [0.584, 2.6, 13.081], [8.366, 5.682, 17.834], [9.253, 8.164, 18.506], [4.921, 4.389, 11.853], [1.166, 4.579, 11.437], [5.47, 4.842, 16.712]]}, "structure_after_r2SCAN": {"cell_angstrom": [10.5, 10.5, 30.0], "elements": "O Si O O O O O O Si Si O O O Si O O O Si O O Si O O O Si Si O Si Si Si Si O O O O O O Si Si O Si O Si O O O O O Si Si O O O Si O O O Si O O Si O Si O O Si Si O O O O O Hf O O O Hf O O O O O O O O O Hf O Hf O O O O O O O Hf O O O O O Hf O Hf O O O Hf O Hf Hf Hf O O O Hf O Hf Hf O O O Hf Hf O Hf O Hf O O Hf O O O Hf O Hf Hf Hf O Hf O O Ra O Ra O Ra Zr O Zr O O Zr O O O O Ra O Zr O O", "tags": "11000011000111110101000110110001100010001001010111000100100101010110100021211122221122221212212211122111121222221212111121122122212211111212211111111111111111111111", "positions_angstrom": [[6.827, 4.15, 11.765], [0.772, 1.128, 9.514], [7.84, 9.416, 5.902], [8.157, 5.403, 7.692], [1.144, 0.239, 6.149], [3.814, 4.537, 5.89], [0.64, 9.576, 12.628], [6.941, 0.939, 9.862], [5.002, 1.686, 6.425], [2.759, 5.348, 6.852], [5.724, 2.92, 5.679], [3.731, 3.086, 14.006], [4.528, 0.236, 10.137], [4.034, 1.502, 13.648], [7.557, 6.623, 11.632], [6.676, 8.929, 10.575], [7.448, 3.324, 9.2], [8.17, 5.091, 11.574], [1.737, 1.59, 8.271], [3.077, 8.86, 11.829], [8.158, 5.497, 6.064], [0.932, 2.723, 5.951], [3.029, 6.828, 6.271], [8.967, 5.019, 10.135], [1.395, 5.721, 12.515], [9.995, 9.21, 8.955], [9.971, 8.528, 10.39], [1.195, 3.026, 11.562], [6.322, 9.556, 6.468], [4.019, 7.942, 6.887], [8.679, 4.283, 8.742], [5.028, 5.641, 10.318], [9.194, 4.667, 12.691], [1.177, 5.092, 6.751], [6.14, 9.698, 8.086], [0.122, 8.522, 5.906], [3.002, 6.006, 12.379], [4.744, 5.787, 8.749], [5.435, 4.437, 6.133], [9.903, 0.354, 9.004], [7.289, 8.186, 11.924], [5.652, 0.36, 5.808], [0.051, 3.935, 6.529], [4.941, 1.787, 12.278], [9.838, 3.474, 7.924], [5.042, 2.87, 10.13], [8.956, 8.503, 7.942], [1.677, 0.22, 10.55], [2.058, 10.082, 12.018], [6.296, 2.285, 9.241], [4.578, 7.365, 8.323], [5.369, 8.294, 6.055], [9.338, 4.465, 5.575], [10.199, 8.422, 11.99], [8.583, 6.984, 5.664], [2.973, 9.179, 6.796], [0.291, 2.398, 10.368], [1.333, 9.26, 6.753], [5.412, 1.902, 7.97], [2.799, 2.566, 11.125], [9.041, 8.372, 6.32], [6.132, 8.452, 13.029], [1.845, 1.586, 6.652], [8.698, 8.708, 12.553], [5.596, 4.886, 7.696], [4.157, 1.679, 10.85], [6.039, 10.106, 9.663], [3.397, 1.702, 6.242], [2.753, 0.641, 13.052], [3.217, 5.222, 8.435], [0.969, 8.95, 8.31], [6.674, 5.241, 5.435], [6.873, 7.869, 24.0], [0.563, 3.85, 16.065], [10.829, 6.13, 24.373], [1.478, 9.053, 19.781], [8.117, 9.813, 18.228], [4.885, 3.35, 18.692], [2.771, 9.626, 24.42], [5.576, 9.618, 24.37], [3.09, 4.371, 22.596], [0.37, 4.382, 22.41], [4.777, 9.38, 16.941], [3.095, 2.72, 16.649], [2.772, 6.12, 24.414], [8.345, 0.872, 22.609], [6.871, 0.869, 23.996], [8.017, 9.622, 24.426], [1.038, 4.315, 20.256], [0.376, 0.873, 22.413], [6.814, 8.459, 19.373], [10.821, 2.633, 24.364], [3.095, 0.871, 22.605], [6.849, 7.482, 15.631], [5.626, 7.863, 22.411], [8.348, 7.876, 22.615], [2.937, 7.696, 20.351], [3.852, 7.53, 18.618], [6.545, 0.442, 18.854], [5.619, 4.368, 22.404], [2.765, 2.625, 24.415], [8.16, 3.178, 17.877], [2.978, 2.435, 18.638], [9.565, 9.743, 20.786], [9.899, 3.667, 14.36], [0.378, 7.887, 22.42], [3.993, 8.162, 14.639], [8.342, 4.377, 22.603], [4.21, 6.12, 22.887], [8.012, 2.622, 24.415], [9.46, 6.126, 22.899], [1.622, 4.374, 23.993], [2.482, 4.151, 15.512], [5.625, 0.865, 22.408], [4.183, 9.277, 20.774], [5.574, 6.114, 24.365], [4.986, 9.701, 18.935], [9.75, 2.534, 20.784], [10.288, 7.978, 20.141], [6.648, 6.976, 20.598], [5.57, 2.621, 24.362], [9.278, 2.156, 15.471], [1.087, 1.571, 18.274], [1.628, 7.876, 24.003], [1.622, 0.875, 23.998], [4.425, 6.315, 20.849], [4.211, 9.622, 22.892], [8.017, 6.119, 24.424], [9.455, 2.626, 22.89], [6.314, 5.694, 19.196], [10.827, 9.634, 24.384], [4.206, 2.622, 22.885], [2.71, 4.543, 19.138], [9.338, 0.796, 18.587], [3.782, 0.687, 18.844], [9.932, 2.538, 17.386], [8.245, 4.769, 15.126], [6.868, 4.37, 23.992], [0.315, 0.981, 20.144], [9.464, 9.626, 22.904], [3.096, 7.874, 22.608], [4.459, 5.286, 18.282], [1.221, 6.436, 20.355], [8.731, 6.497, 20.644], [2.263, 8.285, 16.662], [5.31, 5.706, 13.344], [7.041, 2.743, 20.196], [3.098, 5.644, 16.579], [6.189, 2.231, 16.514], [4.214, 7.596, 12.87], [10.473, 4.184, 18.685], [6.535, 5.701, 15.003], [7.444, 10.034, 16.381], [1.173, 5.137, 14.01], [5.874, 9.242, 15.358], [0.429, 7.02, 12.305], [1.904, 2.438, 20.486], [4.945, 0.593, 14.601], [0.67, 2.627, 13.014], [8.567, 5.788, 17.71], [9.54, 8.275, 18.324], [4.902, 4.386, 11.901], [1.2, 4.622, 11.342], [5.657, 4.966, 16.562]]}, "run_times": ["melt and quench of 2 cells with the learned potential PET-MAD, 64 runs (164 atoms): 1,951 to 5,797 s each on 4 vCPUs (AMD EPYC, Intel Xeon).", "r²SCAN relaxation, 128 runs (164 atoms): 260 to 1,866 s each on 16 vCPUs (AMD EPYC, Intel Xeon).", "HSE06 single point, 4 runs (164 atoms): 632 to 1,075 s each on 16 vCPUs (AMD EPYC, Intel Xeon)."]}